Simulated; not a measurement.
{"formula": "Sc3Cu2Al4", "space_group": "C2/m", "property": "electric field gradients and quadrupole couplings", "method": {"name": "r²SCAN", "program": "dft", "known_error": "In our tests on 74 crystals, 83 quadrupole couplings of various elements lay typically 10% from the measured ones, and within 25% four times in five, though small ones can be far off."}, "notes": ["The gradients are for atoms at rest. Vzz is the tensor's principal value of largest size. A coupling is the size of eQVzz/h, for the isotope's tabulated quadrupole moment Q (Stone, IAEA, INDC(NDS)-0833, 2021). A site's number counts its element's sites in the structure's order."], "structure": {"cell": {"a": 9.879, "b": 4.345, "c": 8.153, "beta": 116.65}, "sites": [["Sc", "2a", 0, 0, 0], ["Sc", "4i", 0.3321, 0, 0.3389], ["Cu", "4i", 0.3963, 0, 0.7263], ["Al", "4i", 0.0474, 0, 0.3748], ["Al", "4i", 0.2766, 0, 0.9329]], "relaxed_in": "r²SCAN", "starting_structure": "a calculated one from the Alexandria database"}, "values": {"sites": {"Sc1": {"Vzz_1e21_V_per_m2": -2.64, "asymmetry": 0.21, "isotope": "45Sc", "quadrupole_coupling_size_MHz": 14.0, "highest_NQR_line_MHz": 2.99}, "Sc2": {"Vzz_1e21_V_per_m2": -2.87, "asymmetry": 0.04, "isotope": "45Sc", "quadrupole_coupling_size_MHz": 15.3, "highest_NQR_line_MHz": 3.27}, "Cu": {"Vzz_1e21_V_per_m2": 3.44, "asymmetry": 0.26, "Vzz_axis": "at 90° to its shortest bond (to Al)", "isotope": "63Cu", "quadrupole_coupling_size_MHz": 18.3, "highest_NQR_line_MHz": 9.25}, "Al1": {"Vzz_1e21_V_per_m2": 3.01, "asymmetry": 0.31, "isotope": "27Al", "quadrupole_coupling_size_MHz": 10.7, "highest_NQR_line_MHz": 3.15}, "Al2": {"Vzz_1e21_V_per_m2": 2.52, "asymmetry": 0.44, "isotope": "27Al", "quadrupole_coupling_size_MHz": 8.93, "highest_NQR_line_MHz": 2.59}}}, "ground_state": {"method": "r²SCAN", "program": "dft", "energy_above_hull_meV_per_atom": 54, "magnetic_order": "none"}, "notes_on_the_results": {"notes": ["By Löwdin's projections, Cu's d orbitals hold 9.69 electrons, and dxy + dx²−y² − (dxz + dyz)/2 − dz² is −0.05, with z along the axis of Vzz. These counts move charge from anions to cations, so they compare only between sites with like neighbours, and to about 0.03 electron. A positive imbalance makes Vzz more positive, but uneven p orbitals, which aren't counted, often outweigh it.", "At Sc1, Sc2, Al1 and Al2, a coarser mesh of k-points may change the gradient by up to a quarter, or by 0.04 × 10²¹ V/m² where it is small."]}, "run_times": {"this_property": ["r²SCAN single point with electric field gradients, 2 runs (9 atoms): 14 s (1,344 k-points) and 37 s (3,000 k-points) on 16 vCPUs (AMD EPYC).", "r²SCAN single point (9 atoms, 576 k-points): 9 s on 16 vCPUs (AMD EPYC).", "Together these used 16 vCPU-minutes."]}}